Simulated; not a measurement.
{"formula": "Ba2CmO4", "space_group": "Pbam", "property": "refractive index and optical absorption", "method": {"name": "r²SCAN by independent particles, moved to HSE06's gap, without excitons, local fields, phonons or spin–orbit coupling", "program": "dft", "known_error": "We have no test on magnets, and in our tests on 54 other crystals with direct gaps over 1.2 eV, it missed the refractive index measured below the gap by 3% on average."}, "notes": ["The onsets share the error of HSE06's gap. We have no test on such magnets, and in our tests on four magnetic dioxides of actinides HSE06 missed the measured gap by 0.3 eV on average.", "The remaining notes are on the crystal's structure and ground state.", "Nearly all the compounds of Cm from which the hull is built are copies of like elements' compounds, so a missing competing phase is likelier than usual.", "A partly filled 5f shell has several states in r²SCAN, and a calculation can end in one that is up to 0.1 eV per atom above the lowest, with another gap and another ranking of the magnetic orders.", "The ground state's moments on curium are the spins alone, without the orbital moments that spin–orbit coupling brings. The real moments on curium, and their order, may be quite different, or they may vanish.", "r²SCAN puts the filled 5f levels of curium too high and the empty ones too low, so the real gap may be much wider than r²SCAN's, as it was by 1.5 to 2 eV in our tests of three dioxides.", "r²SCAN can choose the wrong magnetic order, or give one to a crystal that really has none."], "caution": "Some of these results are doubtful; see the notes after them.", "values": {"refractive_index_at_long_wavelengths": 2.1, "electronic_permittivity": 4.39, "refractive_index_at_589_nm": 2.08, "refractive_index_at_589_nm_by_polarisation": {"along a": 1.87, "along b": 2.39, "along c": 1.95}, "birefringence_at_long_wavelengths": 0.17, "birefringence_at_589_nm": 0.525, "abbe_number": null, "onset_of_direct_absorption_at_1_per_μm_eV": 1.89, "onset_above_band_gap_eV": 0.14, "onset_of_direct_absorption_at_10_per_μm_eV": 3.39, "direct_absorption_at_589_nm_per_μm": 7.5, "efficiency_of_an_ideal_solar_cell_0.5_μm_thick_by_direct_absorption_percent": 22.2}, "structure": {"cell": {"a": 6.491, "b": 10.661, "c": 3.711}, "sites": [["Ba", "4g", 0.0654, 0.3247, 0], ["Cm", "2b", 0, 0, 0.5], ["O", "4g", 0.2191, 0.0472, 0], ["O", "4h", 0.1291, 0.8193, 0.5]], "relaxed_in": "r²SCAN", "starting_structure": "a guess, made by putting other elements into another crystal's structure, with its cell estimated from like compounds, by learned potentials and a fit to DFT's volumes"}, "ground_state": {"method": "r²SCAN", "program": "dft", "energy_above_hull_meV_per_atom": 20, "magnetic_order": "antiferromagnetic"}, "notes_on_the_results": {"notes": ["Every transition is moved up by 1.20 eV, which makes the least direct gap 1.88 eV, as in HSE06. The band gap in HSE06 is 1.76 eV, and without phonons nothing is absorbed between the two.", "The transition across r²SCAN's least direct gap is forbidden or nearly so: its Kane energy 2|p|²/m is under 0.01 eV. No transition at that point up to 3.0 eV higher has a mean Kane energy of 1 eV.", "The polarisations' onsets lie close together: their spread, from where one reaches 1 per μm to where all do, is 0.03 eV.", "Up to 9 eV, the mean ε₂, smoothed by 0.1 eV, has peaks of 1.4 at 2.1 eV, 0.99 at 3.4 eV, 5.5 at 5.4 eV and 4.5 at 8.0 eV.", "Light of 589 nm lies above the direct gap, so the index there is the real part of a complex one, which we haven't tested and which can change fast with the wavelength. The mean index doesn't rise from 656 nm to 486, where it is 2.41 and 2.09, so it has no Abbe number.", "Sunlight (AM1.5G) offers 20.9 mA/cm² above the band gap of 1.76 eV, of which a film 500 nm thick on a mirror, with no reflection at its front, absorbs 16.6 by direct transitions. With only the radiative loss of a perfect absorber with that gap, a film's efficiency would be 22.2%. That is as uncertain as the absorption near the edge.", "The shift exceeds the gap that it corrects, so the strength of the absorption near the edge is uncertain. Where that absorption is strong, the index is uncertain too, even at long wavelengths. In a magnet one shift for all transitions is crude, and those within an ion's own shell, which colour many such crystals, are missing. With Cm, spin–orbit coupling could lower the edge by anything from almost nothing to about 1.2 eV, and no value from this spectrum is corrected for that. If p, d or f levels of Cm form a band edge, spin–orbit coupling mixes them, which can brighten a weak or forbidden transition, though not one that parity forbids. r²SCAN misplaces the f levels of Cm, so the transitions from or to them are unreliable."]}, "run_times": {"this_property": ["HSE06 single point with band energies (28 atoms, 18 k-points, bands at 7 k-points, spin-polarised): 15 min on 16 vCPUs (Intel Xeon).", "HSE06 single point with band energies (28 atoms, 18 k-points, bands at 7 k-points, spin-polarised): 8.0 min on 32 vCPUs (Intel Xeon).", "PBEsol+U single point, 2 runs (28 atoms, 8 k-points, spin-polarised): 12 s each on 4 vCPUs (AMD EPYC).", "PBEsol+U search for the lowest filling of the orbitals (28 atoms, 8 k-points, spin-polarised, light settings): 10 s on 4 vCPUs (AMD EPYC).", "r²SCAN single point with independent-particle optics, 2 runs (28 atoms, 72 k-points, spin-polarised): 34 s (1 k-point for the optics, 127 empty bands) and 68 min (189 empty bands, k·p interpolation between the k-points) on 16 vCPUs (AMD EPYC).", "Together these used 27 vCPU-hours."]}}